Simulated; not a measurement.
{"fragment": "Ru(dmbd)(CO)3", "formula": "RuC9H10O3", "covered_by": "H*, 12 in the cell, or 7.5 a nm²", "abbreviations": {"dmbd": "2,3-dimethylbutadiene, C6H10"}, "face": "Ru(0001)", "about": "Part of a network of reactions for the thermal atomic layer deposition of Ru on itself. The slab was cut from the crystal at rev-vdW-DF2's lattice (a = 2.711, c = 4.276 Å), and is 6.4 Å thick, with its lowest 50% of atoms held. In rev-vdW-DF2's tests of this slab with Cl, CO and an adatom, a finer k-mesh than the energies' moved an energy of adsorption by up to 0.01 eV (0.5%), a wider cell (where the site was the same) by 0.01 eV (0.6%), and more held layers by 0.07 eV (3.3%), where the percentages are of those energies' mean size.", "method": "Plane-wave PAW DFT in our DFT code. rev-vdW-DF2 made the structures and vibrations, from starts that learned potentials proposed, and r²SCAN+rVV10, optB88-vdW and RPBE are single points on those structures. optB88-vdW is close kin to rev-vdW-DF2, so their agreement shows little. RPBE has no dispersion, so it binds large fragments too weakly, to the slab and to each other. A star marks what is adsorbed. Energies are electronic, with no zero-point energy unless they say so. PET-MAD ran with D3 dispersion. The slab is Ru100, with its lowest 50 atoms held, in a cell of 1.59 nm² by 25 Å, with a dipole correction. Its k-mesh is 2×2 shifted for structures and 3×3 shifted for energies, which are extrapolated from a Gaussian smearing of 0.2 eV. Each energy had a search for lower electronic states. rev-vdW-DF2's also tested for a magnet, and the other methods have spin only where it found one. In a bond or a structure the slab's atoms are marked (s) and the layer's (l), and z is from the slab's highest atom under the layer alone. Atoms count as bonded within 1.22 times the sum of their covalent radii plus 0.1 Å, and hollows of different stacking aren't told apart. Wavenumbers are with the slab held still, so by the reduced mass the stretch of a bond to one of its atoms is too low, by up to about half where that atom is much the lighter. The layer is held still too, so the stretch of a heavy atom's bond to one of its light atoms can be several times too low. The layer's copies are spectators, and whatever the equation names is added to them. Every structure has that same count, which stay whole on the slab but are arranged anew, and its energy is taken against the layer alone, as its own search arranged it, which needn't be the lowest way. What is added can squeeze the spectators into the rest of a small cell, which can cost more than on a wide face at this coverage. Only a metal atom that is added, bare or in a complex, may bond to spectators, and not if one of its ligands is their like. Any other bond to one counts as another species, and so as another step. Whether such a layer would form, or last at a process's temperature, isn't tested here.", "the_layer_alone_in_rev-vdW-DF2": {"copies_by_their_bonds": {"H to 3 Ru": 12}}, "known_errors": ["Against 9 binding energies of H, O and small molecules on Ru, Rh and Ir, derived from measurements, the mean absolute error was 0.33 eV (29% of the mean size) in rev-vdW-DF2, 0.49 (43%) in r²SCAN+rVV10, 0.33 (29%) in optB88-vdW and 0.29 (25%) in RPBE. In rev-vdW-DF2, all of them were too strong. RPBE's error is mostly that of NH₃ and two alkanes, which it binds too weakly or not at all. In rev-vdW-DF2, 7 differences between them of over 0.2 eV (0.61 on average) were 25% off, and 100% had the right sign. So rev-vdW-DF2 missed our pass mark (0.2 eV and 25%, with differences under 50% off and 85% right in sign). Trends between faces are barely tested. No measured case had a halogen, a precursor or a large ligand, or was on Mo or a compound.", "In all 26 whole reactions that were checked against tabulated enthalpies (of metal halides, carbonyls and RuO₄), all four methods put the way from the gaseous precursor to the film too far uphill, by a mean 1.6 to 1.9 eV a molecule (47% to 57% of the mean size). Their spread doesn't show this error, and how it's shared among the steps is unknown.", "That check is of clean faces. Among spectators only two values were checked, water's binding among O on Ru and CO's barrier to burning among O on Rh (with 0.44 of a layer, against the measured 0.5), and the mean absolute error was 0.18 eV (20% of the mean size) in rev-vdW-DF2, 0.33 (37%) in r²SCAN+rVV10, 0.18 (21%) in optB88-vdW and 0.27 (30%) in RPBE. These are too few for a pass.", "A lower arrangement may exist. A fragment that is no step's reactant has seldom had such a start.", "Of 161 random states and tops on covered faces, a search twice as long from another seed found one lower by over 0.1 eV for 29 (18%), by 1.12 eV at most, and only a higher one for 25. It found one for 1 of the 2 that had none.", "In 14 random cases with no spin in the narrower cells, VASP's r²SCAN+rVV10 gave the saddles' heights over their two ends within 0.008 eV of this program's on average (1.0% of their mean size), and 0.04 eV at worst."], "search": "The learned potential PET-MAD relaxed 56 starts, and then 32 changes to the lowest. The starts brought the free molecule down onto the layer or into a hole in it, or took its poses from the clean face, so a lower form may lie behind a barrier. Some were set aside, as it broke up (1 start). Another learned potential relaxed the lowest again. DFT relaxed 4 of the proposed structures.", "reaction": "Ru(dmbd)(CO)3(g) → Ru(dmbd)(CO)3*", "its_energy_eV": {"covered": {"rev-vdW-DF2": -3.5, "r²SCAN+rVV10": -4.1, "optB88-vdW": -3.38, "RPBE": -0.57, "range": "3.53 eV, 122% of their mean size (0.72 eV without RPBE)", "signs": "agree"}, "clean": {"rev-vdW-DF2": -3.77, "r²SCAN+rVV10": -4.39, "optB88-vdW": -3.63, "RPBE": -0.92}}, "rise_from_the_clean_face_eV": {"rev-vdW-DF2": 0.27, "r²SCAN+rVV10": 0.29, "optB88-vdW": 0.25, "RPBE": 0.35, "range": "0.10 eV, 34% of their mean size (0.04 eV without RPBE)", "signs": "agree"}, "entrance": "PET-MAD pressed the molecule through the layer onto the slab and lifted it off in several ways, and DFT relaxed only the highest point of the lowest one or two, with the height of its centre held and springs that keep its bonds from stretching far, which can raise it. A point whose layer then moved by over 0.8 Å is passed over, so the easiest way in may be lower. It lay 3.1 Å from the slab, and at -0.44 eV against the free molecule in rev-vdW-DF2. So no clear barrier over the gas was seen, but the potential may hide one further in.", "in_rev-vdW-DF2": {"bonded": "Ru to 3 Ru; C to 1 Ru (×2); C to 3 Ru; C to 2 Ru; O to 1 Ru", "bonded_on_the_clean_face": "Ru to 3 Ru; C to 1 Ru (×2); C to 3 Ru; C to 2 Ru; O to 1 Ru", "bonds_to_the_slab_Å": {"Ru1–Ru(s)": [2.62, 2.69, 2.75], "C11–Ru(s)": [2.23], "C18–Ru(s)": [2.05, 2.08, 2.11], "C20–Ru(s)": [2.03, 2.49], "O21–Ru(s)": [2.35], "C22–Ru(s)": [2.12]}, "own_bonds_Å": {"Ru1–C2": 2.22, "Ru1–C5": 2.21, "C2–C5": 1.42, "C5–C6": 1.51, "Ru1–C10": 2.33, "C5–C10": 1.45, "C10–C11": 1.47, "C10–C14": 1.51, "Ru1–O19": 2.3, "C18–O19": 1.24, "Ru1–C20": 1.95, "C20–O21": 1.23, "Ru1–C22": 2.04, "C22–O23": 1.18}, "bader_charge_e": -0.99, "bader_charges_e": {"Ru1": 0.67, "C2": -0.13, "C5": -0.06, "C6": 0.03, "C10": -0.09, "C11": -0.17, "C14": 0.03, "C18": 0.43, "O19": -1.08, "C20": 0.56, "O21": -1.1, "C22": 0.78, "O23": -1.09}, "work_function_eV": {"the_layer_alone": 5.31, "with_it": 4.89}, "wavenumbers_cm-1": "63 72 77 85 104 119 160 164 180 190 208 215 229 244 256 265 289 312 319 336 363 381 383 401 406 417 426 452 463 484 499 539 578 588 708 746 870 896 931 965 985 1002 1013 1021 1162 1192 1309 1346 1364 1366 1388 1408 1423 1435 1447 1450 1470 1512 1809 2875 2936 2940 2945 2991 3004 3034 3052 3079 3134", "to_the_nearest_spectators_Å": ["H12–H(l) 2.41", "O21–H(l) 2.73", "H13–H(l) 3.06"], "structure_Å": "Ru1 0.00 0.00 2.18; C2 -0.13 -0.07 4.39; H3 -0.80 0.62 4.90; H4 0.93 0.03 4.66; C5 -0.66 -1.27 3.86; C6 -2.12 -1.60 4.06; H7 -2.63 -1.96 3.16; H8 -2.67 -0.72 4.43; H9 -2.20 -2.40 4.82; C10 0.21 -2.13 3.08; C11 -0.34 -3.21 2.25; H12 0.21 -4.15 2.40; H13 -1.42 -3.40 2.40; C14 1.64 -2.37 3.49; H15 1.67 -3.31 4.08; H16 2.09 -1.57 4.09; H17 2.29 -2.54 2.61; C18 2.56 0.14 1.36; O19 2.25 0.25 2.56; C20 -1.89 0.26 1.78; O21 -2.88 0.86 2.20; C22 0.03 2.04 2.18; O23 0.09 2.93 2.95; Ru(s) 1.23 -0.62 -0.05; Ru(s) -0.10 1.78 0.08; Ru(s) -1.47 -0.63 0.01; Ru(s) -0.13 -2.96 0.05; Ru(s) 3.95 -0.60 0.05; Ru(s) 2.60 1.76 0.00; Ru(s) -2.88 1.71 0.01; H(l) -0.14 -6.09 1.02; H(l) -2.83 3.33 1.04; H(l) -4.15 -3.73 1.06"}, "doubts": ["Some of these results are doubtful; see the notes after them."], "notes_on_the_results": {"doubts": ["Ru(dmbd)(CO)3* has a ligand that touches its Ru only by another atom than the usual C, which is 2.69 Å away.", "Ru(dmbd)(CO)3* on the clean face has a ligand that touches its Ru only by another atom than the usual C, which is 2.70 Å away.", "In rev-vdW-DF2 1 of 4 starts of Ru(dmbd)(CO)3* on the clean face didn't stay as they were. The lowest of those became Ru(dmbd)(CO)2* + CO*, 0.15 eV above the given state, which may be short-lived."]}, "run_times": ["a search for a fragment's layers with the learned potential PET-MAD (138 atoms): 2,236 s on 16 vCPUs (AMD EPYC).", "anneals by molecular dynamics, and relaxations with a learned potential, and not DFT (112 atoms): 96 s on one shared H100.", "relaxations with a learned potential, and not DFT, 2 runs (112 to 135 atoms): 1 to 3 s each on one shared H100.", "rev-vdW-DF2 relaxation of a slab in our DFT code, 8 runs (112 to 135 atoms): 59 to 594 s each on 16 vCPUs (AMD EPYC).", "rev-vdW-DF2 single point on a slab in our DFT code, with a search for lower electronic states, 7 runs (112 to 135 atoms): 41 to 1,164 s each on 16 vCPUs (AMD EPYC).", "a search for a fragment's poses with the learned potential PET-MAD (123 atoms): 978 s on 16 vCPUs (AMD EPYC).", "a search for a fragment's poses among spectators with the learned potential PET-MAD, 2 runs (135 atoms): 988 to 1,267 s each on 16 vCPUs (AMD EPYC).", "r²SCAN+rVV10 single point on a slab in our DFT code, with a search for lower electronic states, 4 runs (112 to 135 atoms): 263 to 425 s each on 16 vCPUs (AMD EPYC).", "optB88-vdW single point on a slab in our DFT code, with a search for lower electronic states, 4 runs (112 to 135 atoms): 93 to 128 s each on 16 vCPUs (AMD EPYC).", "RPBE single point on a slab in our DFT code, with a search for lower electronic states, 4 runs (112 to 135 atoms): 62 to 96 s each on 16 vCPUs (AMD EPYC).", "rev-vdW-DF2 force constants of an adsorbate by finite differences in our DFT code, 4 runs (135 atoms): 1,031 to 1,160 s each on 16 vCPUs (AMD EPYC).", "rev-vdW-DF2 relaxation with a molecule's height held in our DFT code, with the learned potential PET-MAD choosing the steps, 2 runs (135 atoms): 338 to 534 s each on 16 vCPUs (AMD EPYC)."]}